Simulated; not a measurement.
{"formula": "YbRhCu", "space_group": "Imma", "property": "electric field gradients and quadrupole couplings", "method": {"name": "r²SCAN", "program": "dft", "known_error": "In our tests on 74 crystals, none a known magnet or with a U, 83 quadrupole couplings lay typically 10% from the measured ones, but small ones can be far off, and in four salts with nearly degenerate d orbitals Fe's Mössbauer splittings were mostly 1.6 to 3 times too large."}, "notes": ["The gradients are for atoms at rest. Vzz is the tensor's principal value of largest size. A coupling is the size of eQVzz/h, for the isotope's tabulated quadrupole moment Q (Stone, IAEA, INDC(NDS)-0833, 2021).", "Spin–orbit coupling is left out, which can move the gradients at and beside Yb. In our tests it moved some heavy elements' by next to nothing, and Bi's in Bi₂Se₃ by over half.", "The gradients are those of the magnetic state, whose order, uneven filling of the orbitals or slight distortion can give a site a gradient or an asymmetry that the structure's symmetry forbids. Where it makes a site's atoms differ, the largest is given. An NQR line leaves out the hyperfine field of that order, which would split it.", "The remaining notes are on the crystal's structure and ground state.", "r²SCAN binds trivalent Yb too weakly, by about 0.6 eV for each Yb atom beyond its usual error, and divalent YbCl₂ by 0.4, in our tests against measurement. It also puts Yb's filled 4f levels too high, which narrows the gap of a compound of divalent Yb or closes it."], "caution": "Some of these results are doubtful; see the notes after them.", "structure": {"cell": {"a": 4.957, "b": 5.445, "c": 7.373}, "sites": [["Yb", "4e", 0, 0.25, 0.6239], ["Rh", "4a", 0, 0, 0], ["Cu", "4c", 0.25, 0.25, 0.25]], "relaxed_in": "r²SCAN", "starting_structure": "a guess, made by putting other elements into another crystal's structure, and relaxing or resizing it with learned potentials"}, "values": {"sites": {"Yb": {"Vzz_1e21_V_per_m2": null}, "Rh": {"Vzz_1e21_V_per_m2": -9.88, "asymmetry": 0.33}, "Cu": {"Vzz_1e21_V_per_m2": -5.06, "asymmetry": 0.55, "Vzz_axis": "at 45° to its shortest bond (to Cu)", "isotope": "63Cu", "quadrupole_coupling_size_MHz": 26.9, "highest_NQR_line_MHz": 14.1}}}, "ground_state": {"method": "r²SCAN", "program": "dft", "energy_above_hull_meV_per_atom": 0, "magnetic_order": "antiferromagnetic", "kind_of_order_is_decided_in_this_method": false}, "notes_on_the_results": {"notes": ["In 10²¹ V/m², Vzz comes out as +1.91 (asymmetry 0.17) at Yb. That isn't given as a value, since the f shell may be partly filled, and this calculation can't be relied on for which of its orbitals are filled.", "By Löwdin's projections, Cu's d orbitals hold 9.69 electrons, and dxy + dx²−y² − (dxz + dyz)/2 − dz² is +0.03, with z along the axis of Vzz. These counts move charge from anions to cations, so they compare only between sites with like neighbours, and to about 0.03 electron. A positive imbalance makes Vzz more positive, but uneven p orbitals, which aren't counted, often outweigh it.", "At Rh, a coarser mesh of k-points may change the gradient by up to a quarter, or by 0.04 × 10²¹ V/m² where it is small.", "The remaining notes are on the crystal's structure and ground state.", "The magnetic order is undecided, since the lowest states are too close to rank with confidence. DFT often gives a metal weak moments that the real one lacks, so this one's may not be real.", "Spin–orbit coupling takes the ground state's density of states at the Fermi level from 1.63 to 2.26 per eV per atom. So large a change may come from a sharp peak, and is then unreliable.", "Spin–orbit coupling takes the ground state's largest spin moment from 0.32 to 0.20 μB."]}, "run_times": {"this_property": ["r²SCAN single point with electric field gradients, 2 runs (12 atoms, spin-polarised): 37 s (448 k-points) and 66 s (864 k-points) on 16 vCPUs (AMD EPYC).", "r²SCAN single point (12 atoms, 504 k-points, spin-polarised): 66 s on 16 vCPUs (AMD EPYC).", "Together these used 45 vCPU-minutes."]}}